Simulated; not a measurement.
{"formula": "TmAuGe", "space_group": "P6_3mc", "property": "band gap", "method": {"name": "HSE06, without phonons or spin–orbit coupling", "program": "our DFT code", "known_error": "In our tests HSE06 closed several narrow gaps, of up to 0.3 eV, and an optical one of 0.75 eV. A zero can also be false where the real crystal has a lower symmetry."}, "notes": ["The remaining notes are on the crystal's structure and ground state.", "Tm is calculated as trivalent, with its 4f electrons held in the core, so their moment and levels are left out. Its PAW file is pslibrary's, regenerated with an added f projector that was set by agreement with VASP.", "The ground state's values with spin–orbit coupling are our DFT code's without it, plus the changes that VASP finds in r²SCAN, since our DFT code can't add it with our PAW files that hold 4f electrons in the core."], "caution": "Some of these results are doubtful; see the notes after them.", "values": {"band_gap_eV": 0.0}, "structure": {"cell": {"a": 4.401, "c": 7.199}, "sites": [["Tm", "2a", 0, 0, 0], ["Au", "2b", "1/3", "2/3", 0.2031], ["Ge", "2b", "1/3", "2/3", 0.7941]], "relaxed_in": "r²SCAN", "starting_structure": "a calculated one from the Materials Project"}, "ground_state": {"method": "r²SCAN", "program": "our DFT code", "energy_above_hull_meV_per_atom": 0, "band_gap_eV": 0.0, "band_gap_with_spin_orbit_eV": 0.0, "magnetic_order_without_4f_moments": "none"}, "notes_on_the_results": {"notes": ["The valence and conduction bands overlap, by at least 0.61 eV.", "With spin–orbit coupling a gap may open where bands touch or cross.", "The remaining notes are on the crystal's structure and ground state.", "Learned potentials relaxed some other structures of this formula and put them higher, and DFT didn't calculate them, so one may still be lower."]}, "run_times": {"this_property": ["Our DFT code, HSE06 single point with band energies (6 atoms, 144 k-points, bands at 3 k-points): 50 s on 16 vCPUs (AMD EPYC)."]}}